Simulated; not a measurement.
{"formula": "CaPd2Ge", "space_group": "Cmcm", "property": "optical response and colour of a metal", "method": {"name": "r²SCAN", "program": "dft", "known_error": "In our tests on 21 metals, its reflectance near 633 nm missed the measured one by 4 percentage points in the median, but by 19 to 28 in copper, TiN and AuAl₂, and in an earlier test by 38 in VN."}, "notes": ["The spectrum is that of independent particles, without local fields or spin–orbit coupling. The free electrons' damping isn't calculated, but taken as 0.1 eV. The transitions between bands are smeared by 0.1 eV, and their lifetimes, which would smooth peaks and dips, are left out.", "A reflectance is a flat surface's at normal incidence, and the colour is that of its mirror reflection in daylight. They and ε are means over polarisations. The film is free-standing and has that mean ε, and the sunlight is AM1.5G. The sphere is far smaller than the wavelength, and a value for a range is a mean over photon energy.", "The lowest plasmon is taken as the first energy at which ε₁ rises through zero with an ε₂ under 2, or under 5 if that zero is sharp. The strongest peak of energy loss can lie far higher. Over 8 eV ε₁ often grazes zero, so the plasmon can be many eV wide, and another zero could have counted. Its energy hasn't been tested against measurement."], "caution": "The crystal's structure or ground state is in some doubt; see the notes after the results.", "values": {"unscreened_plasma_energy_of_free_electrons_eV": 4.47, "least_unscreened_plasma_energy_over_polarisations_eV": 2.18, "polarisation_of_plasmon_and_onset": "along c", "lowest_plasmon_eV": 11.49, "interband_onset_eV": null, "reflectance_percent": {"450 nm": 48, "550 nm": 53, "633 nm": 58, "650 nm": 59}, "permittivity_at_633_nm": {"ε1": -5.8, "ε2": 16}, "interband_ε2": {"0.5 eV": 49, "0.75 eV": 27, "1 eV": 21, "1.25 eV": 23, "1.5 eV": 20, "2 eV": 15, "3 eV": 7.1, "5 eV": 4.1}, "plasmonic_quality_−ε1/ε2_at_633_nm": 0.37, "colour_CIELAB": {"L*": 78, "a*": 2, "b*": 7, "C*": 7}, "sunlight_absorbed_by_an_opaque_piece_percent": 42, "daylight_through_a_10_nm_film_percent": 34, "width_of_hyperbolic_range_eV": 0.0, "absorption_of_a_small_sphere_in_water_um2_per_um3": {"400 to 700 nm": 26, "700 to 1350 nm": 5.7}, "mean_interband_ε2_from_800_to_2500_nm": 26}, "structure": {"cell": {"a": 4.017, "b": 10.396, "c": 7.161}, "sites": [["Ca", "4c", 0, 0.0592, 0.25], ["Pd", "8f", 0, 0.3472, 0.0542], ["Ge", "4c", 0, 0.7769, 0.25]], "relaxed_in": "r²SCAN", "starting_structure": "a calculated one from the Alexandria database"}, "ground_state": {"method": "r²SCAN", "program": "dft", "energy_above_hull_meV_per_atom": 70, "magnetic_order": "none"}, "notes_on_the_results": {"notes": ["The free electrons' plasma energy is 4.47 eV (5.2 along a, 2.2 along b and 5.3 along c). The plasmon is given for light polarised along c, where the crystal conducts best. That polarisation's ε₁ first rises through zero at 3.14 eV, but with an ε₂ of 7.9 that is too damped to count as a plasmon. The lowest zero that is sharp, or has little loss, is the plasmon at 11.49 eV.", "Up to 8 eV, the mean ε₂ of the transitions between bands has a local peak of 8.9 at 3.6 eV. For light polarised along c, the ε₂ of the transitions between bands is already over 1 at 0.3 eV, the lowest energy that is looked at, so no onset is given. A clear window, in which it stays under 1 just above the plasmon, is looked for only where the plasmon lies under 5 eV.", "At 633 nm, depending on the polarisation, it reflects 54% along a, 61% along b and 60% along c, a contrast of 6 points by the unrounded values.", "Between 0.5 and 5 eV, a small sphere of it in water absorbs with its most prominent peak at 2.97 eV, where its cross-section for each volume is 41 μm² per μm³ and ε is −1.4 + 5.7i for the polarisation that absorbs most. By 5 eV that cross-section has risen further, to 84. The sphere's plasmon needs ε₁ near −3.5 and a small ε₂.", "From 3.49 eV to 7.35 eV, ε₁ is negative for one polarisation and positive for another, and that is the widest of several such stretches. But to count as hyperbolic it has to be larger in size than ε₂ in both, and no such range is 0.05 eV wide. Within that stretch it comes nearest at 4.99 eV, where ε is −1.7 + 4.3i along a, 1.5 + 3.8i along b and −1.3 + 4.3i along c.", "The remaining notes are on the crystal's structure and ground state.", "The crystal lies 70 meV per atom above another structure of this formula, one from Alexandria in space group Pnma."]}, "run_times": {"this_property": ["r²SCAN single point with independent-particle optics (8 atoms, 432 k-points, 216-point k-mesh for the optics, 136 bands, k·p interpolation between the k-points): 2.3 min on 4 vCPUs (Intel Xeon)."]}}